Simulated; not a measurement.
{"series": "CH₃OH splitting across the bonds of hydrogenated amorphous silicon, with 10% H", "what_changes": "the bond", "about": "These values are gathered from the members' own records, and the series may have further members that aren't given here. A pair of members is compared in the methods that have both. The methods disagree on it if two put it in opposite orders, each by more than any stated margin, and it's otherwise too close to tell if one is within that margin. Signs are counted likewise. A percentage is null where the mean size is within the margin. Agreement between methods doesn't show that they're right.", "quantities": [{"quantity": "the lowest top over the free gas, in eV", "methods_and_checks": ["Plane-wave PAW DFT in VASP 6.6.1, at Γ, in periodic amorphous cells with no surface, which a learned potential quenched or annealed and DFT relaxed. The learned potential PET-MAD searched the bonds, and r²SCAN+rVV10 repeated a few. The other methods are single points at its structures. A molecule H–Y splits across a bond M–X, to give M–Y and X–H. It reacts, with no second one to help it, and energies have no zero-point term. A top is a path's highest saddle, and its barrier counts from the lowest minimum found before it, inside the film. A lowest value is among the few bonds that DFT repeated, and a typical one is a mean over about three near the potential's median. Energies over the free gas include the strain of making room in a cell of fixed volume, which a surface would spare, and which can outweigh the bonds' own energies in a dense film or for a large molecule. At a metal, Y usually ends among several cations, of which M is only one and needn't be the nearest, so a film's different bonds can give much the same products. In a silicate X may have no second Si, so that the reaction there cuts no bridge between two Si. These reactions missed our thin check against measurements: the lowest energies of reaction were about 1.1 eV (530%) too low, the measured ones lay between our lowest and typical ones, and one of three orders was wrong. In small molecules all four functionals put such tops about 0.2 eV (15%) under CCSD(T)'s, so their agreement doesn't bound the error. A typical value is also unsure by about 0.2 eV (11 to 27%), from the choice of bonds. In films with a metal, a harder search moved values by up to 0.4 eV (about half their size), and a large molecule's typical ones by far more."], "members": [{"member": "Si–H", "r²SCAN+rVV10": 1.17, "r²SCAN": 1.56, "rev-vdW-DF2": 1.13, "PBE0-D3(BJ)": 1.21}, {"member": "Si–Si", "r²SCAN": 0.93, "rev-vdW-DF2": 0.43, "PBE0-D3(BJ)": 0.45}]}, {"quantity": "the barrier at the bond with the lowest top, in eV", "methods_and_checks": ["Plane-wave PAW DFT in VASP 6.6.1, at Γ, in periodic amorphous cells with no surface, which a learned potential quenched or annealed and DFT relaxed. The learned potential PET-MAD searched the bonds, and r²SCAN+rVV10 repeated a few. The other methods are single points at its structures. A molecule H–Y splits across a bond M–X, to give M–Y and X–H. It reacts, with no second one to help it, and energies have no zero-point term. A top is a path's highest saddle, and its barrier counts from the lowest minimum found before it, inside the film. A lowest value is among the few bonds that DFT repeated, and a typical one is a mean over about three near the potential's median. Energies over the free gas include the strain of making room in a cell of fixed volume, which a surface would spare, and which can outweigh the bonds' own energies in a dense film or for a large molecule. At a metal, Y usually ends among several cations, of which M is only one and needn't be the nearest, so a film's different bonds can give much the same products. In a silicate X may have no second Si, so that the reaction there cuts no bridge between two Si. These reactions missed our thin check against measurements: the lowest energies of reaction were about 1.1 eV (530%) too low, the measured ones lay between our lowest and typical ones, and one of three orders was wrong. In small molecules all four functionals put such tops about 0.2 eV (15%) under CCSD(T)'s, so their agreement doesn't bound the error. A typical value is also unsure by about 0.2 eV (11 to 27%), from the choice of bonds. In films with a metal, a harder search moved values by up to 0.4 eV (about half their size), and a large molecule's typical ones by far more."], "members": [{"member": "Si–H", "r²SCAN+rVV10": 1.61, "r²SCAN": 1.61, "rev-vdW-DF2": 1.55, "PBE0-D3(BJ)": 1.8}, {"member": "Si–Si", "r²SCAN+rVV10": 0.96, "r²SCAN": 0.98, "rev-vdW-DF2": 0.85, "PBE0-D3(BJ)": 1.06}], "agreement": {"margin": 0.1, "all methods": {"on_each_member's_sign": {"agree": 2, "disagree": 0}, "on_each_pair's_order": {"agree": 1, "disagree": 0}}, "r²SCAN against r²SCAN+rVV10": {"on_each_member's_sign": {"agree": 2, "disagree": 0}, "on_each_pair's_order": {"agree": 1, "disagree": 0}, "mean_difference": 0.01, "mean_absolute_difference_as_percent_of_the_mean_size": 0.8, "mean_absolute_difference_in_changes_between_members_as_percent_of_their_mean_size": 3.1}, "rev-vdW-DF2 against r²SCAN+rVV10": {"on_each_member's_sign": {"agree": 2, "disagree": 0}, "on_each_pair's_order": {"agree": 1, "disagree": 0}, "mean_difference": -0.085, "mean_absolute_difference_as_percent_of_the_mean_size": 6.6, "mean_absolute_difference_in_changes_between_members_as_percent_of_their_mean_size": 7.7}, "PBE0-D3(BJ) against r²SCAN+rVV10": {"on_each_member's_sign": {"agree": 2, "disagree": 0}, "on_each_pair's_order": {"agree": 1, "disagree": 0}, "mean_difference": 0.145, "mean_absolute_difference_as_percent_of_the_mean_size": 11.3, "mean_absolute_difference_in_changes_between_members_as_percent_of_their_mean_size": 13.8}}}, {"quantity": "the lowest energy of reaction, in eV", "methods_and_checks": ["Plane-wave PAW DFT in VASP 6.6.1, at Γ, in periodic amorphous cells with no surface, which a learned potential quenched or annealed and DFT relaxed. The learned potential PET-MAD searched the bonds, and r²SCAN+rVV10 repeated a few. The other methods are single points at its structures. A molecule H–Y splits across a bond M–X, to give M–Y and X–H. It reacts, with no second one to help it, and energies have no zero-point term. A top is a path's highest saddle, and its barrier counts from the lowest minimum found before it, inside the film. A lowest value is among the few bonds that DFT repeated, and a typical one is a mean over about three near the potential's median. Energies over the free gas include the strain of making room in a cell of fixed volume, which a surface would spare, and which can outweigh the bonds' own energies in a dense film or for a large molecule. At a metal, Y usually ends among several cations, of which M is only one and needn't be the nearest, so a film's different bonds can give much the same products. In a silicate X may have no second Si, so that the reaction there cuts no bridge between two Si. These reactions missed our thin check against measurements: the lowest energies of reaction were about 1.1 eV (530%) too low, the measured ones lay between our lowest and typical ones, and one of three orders was wrong. In small molecules all four functionals put such tops about 0.2 eV (15%) under CCSD(T)'s, so their agreement doesn't bound the error. A typical value is also unsure by about 0.2 eV (11 to 27%), from the choice of bonds. In films with a metal, a harder search moved values by up to 0.4 eV (about half their size), and a large molecule's typical ones by far more."], "members": [{"member": "Si–H", "r²SCAN+rVV10": -0.81, "rev-vdW-DF2": -0.79, "PBE0-D3(BJ)": -0.7}, {"member": "Si–Si", "r²SCAN+rVV10": -1.33, "r²SCAN": -0.94, "rev-vdW-DF2": -1.17, "PBE0-D3(BJ)": -1.49}]}, {"quantity": "a typical top over the free gas, in eV", "methods_and_checks": ["Plane-wave PAW DFT in VASP 6.6.1, at Γ, in periodic amorphous cells with no surface, which a learned potential quenched or annealed and DFT relaxed. The learned potential PET-MAD searched the bonds, and r²SCAN+rVV10 repeated a few. The other methods are single points at its structures. A molecule H–Y splits across a bond M–X, to give M–Y and X–H. It reacts, with no second one to help it, and energies have no zero-point term. A top is a path's highest saddle, and its barrier counts from the lowest minimum found before it, inside the film. A lowest value is among the few bonds that DFT repeated, and a typical one is a mean over about three near the potential's median. Energies over the free gas include the strain of making room in a cell of fixed volume, which a surface would spare, and which can outweigh the bonds' own energies in a dense film or for a large molecule. At a metal, Y usually ends among several cations, of which M is only one and needn't be the nearest, so a film's different bonds can give much the same products. In a silicate X may have no second Si, so that the reaction there cuts no bridge between two Si. These reactions missed our thin check against measurements: the lowest energies of reaction were about 1.1 eV (530%) too low, the measured ones lay between our lowest and typical ones, and one of three orders was wrong. In small molecules all four functionals put such tops about 0.2 eV (15%) under CCSD(T)'s, so their agreement doesn't bound the error. A typical value is also unsure by about 0.2 eV (11 to 27%), from the choice of bonds. In films with a metal, a harder search moved values by up to 0.4 eV (about half their size), and a large molecule's typical ones by far more."], "members": [{"member": "Si–H", "note": "It's over 3 bonds.", "r²SCAN+rVV10": 2.05, "r²SCAN": 2.44, "rev-vdW-DF2": 1.95, "PBE0-D3(BJ)": 1.98}, {"member": "Si–Si", "note": "It's over 3 bonds. The potential found a path of this reaction's own at only 10 of 24 random bonds. M and X stay bonded at 1 of them. A doubt at one of them: The path's stretches weren't all joined by saddles' own descents, so it may have a further hump.", "r²SCAN+rVV10": 2.81, "r²SCAN": 3.22, "rev-vdW-DF2": 2.63, "PBE0-D3(BJ)": 2.73}], "agreement": {"margin": 0.1, "all methods": {"on_each_member's_sign": {"agree": 2, "disagree": 0}, "on_each_pair's_order": {"agree": 1, "disagree": 0}}, "r²SCAN against r²SCAN+rVV10": {"on_each_member's_sign": {"agree": 2, "disagree": 0}, "on_each_pair's_order": {"agree": 1, "disagree": 0}, "mean_difference": 0.4, "mean_absolute_difference_as_percent_of_the_mean_size": 16.5, "mean_absolute_difference_in_changes_between_members_as_percent_of_their_mean_size": 2.6}, "rev-vdW-DF2 against r²SCAN+rVV10": {"on_each_member's_sign": {"agree": 2, "disagree": 0}, "on_each_pair's_order": {"agree": 1, "disagree": 0}, "mean_difference": -0.14, "mean_absolute_difference_as_percent_of_the_mean_size": 5.8, "mean_absolute_difference_in_changes_between_members_as_percent_of_their_mean_size": 10.5}, "PBE0-D3(BJ) against r²SCAN+rVV10": {"on_each_member's_sign": {"agree": 2, "disagree": 0}, "on_each_pair's_order": {"agree": 1, "disagree": 0}, "mean_difference": -0.075, "mean_absolute_difference_as_percent_of_the_mean_size": 3.1, "mean_absolute_difference_in_changes_between_members_as_percent_of_their_mean_size": 1.3}}}, {"quantity": "a typical barrier, in eV", "methods_and_checks": ["Plane-wave PAW DFT in VASP 6.6.1, at Γ, in periodic amorphous cells with no surface, which a learned potential quenched or annealed and DFT relaxed. The learned potential PET-MAD searched the bonds, and r²SCAN+rVV10 repeated a few. The other methods are single points at its structures. A molecule H–Y splits across a bond M–X, to give M–Y and X–H. It reacts, with no second one to help it, and energies have no zero-point term. A top is a path's highest saddle, and its barrier counts from the lowest minimum found before it, inside the film. A lowest value is among the few bonds that DFT repeated, and a typical one is a mean over about three near the potential's median. Energies over the free gas include the strain of making room in a cell of fixed volume, which a surface would spare, and which can outweigh the bonds' own energies in a dense film or for a large molecule. At a metal, Y usually ends among several cations, of which M is only one and needn't be the nearest, so a film's different bonds can give much the same products. In a silicate X may have no second Si, so that the reaction there cuts no bridge between two Si. These reactions missed our thin check against measurements: the lowest energies of reaction were about 1.1 eV (530%) too low, the measured ones lay between our lowest and typical ones, and one of three orders was wrong. In small molecules all four functionals put such tops about 0.2 eV (15%) under CCSD(T)'s, so their agreement doesn't bound the error. A typical value is also unsure by about 0.2 eV (11 to 27%), from the choice of bonds. In films with a metal, a harder search moved values by up to 0.4 eV (about half their size), and a large molecule's typical ones by far more."], "members": [{"member": "Si–H", "note": "It's over 3 bonds.", "r²SCAN+rVV10": 2.45, "r²SCAN": 2.45, "rev-vdW-DF2": 2.31, "PBE0-D3(BJ)": 2.44}, {"member": "Si–Si", "note": "It's over 3 bonds. The potential found a path of this reaction's own at only 10 of 24 random bonds. M and X stay bonded at 1 of them. A doubt at one of them: The path's stretches weren't all joined by saddles' own descents, so it may have a further hump.", "r²SCAN+rVV10": 2.8, "r²SCAN": 2.81, "rev-vdW-DF2": 2.62, "PBE0-D3(BJ)": 2.9}], "agreement": {"margin": 0.1, "all methods": {"on_each_member's_sign": {"agree": 2, "disagree": 0}, "on_each_pair's_order": {"agree": 1, "disagree": 0}}, "r²SCAN against r²SCAN+rVV10": {"on_each_member's_sign": {"agree": 2, "disagree": 0}, "on_each_pair's_order": {"agree": 1, "disagree": 0}, "mean_difference": 0.005, "mean_absolute_difference_as_percent_of_the_mean_size": 0.2, "mean_absolute_difference_in_changes_between_members_as_percent_of_their_mean_size": 2.9}, "rev-vdW-DF2 against r²SCAN+rVV10": {"on_each_member's_sign": {"agree": 2, "disagree": 0}, "on_each_pair's_order": {"agree": 1, "disagree": 0}, "mean_difference": -0.16, "mean_absolute_difference_as_percent_of_the_mean_size": 6.1, "mean_absolute_difference_in_changes_between_members_as_percent_of_their_mean_size": 11.4}, "PBE0-D3(BJ) against r²SCAN+rVV10": {"on_each_member's_sign": {"agree": 2, "disagree": 0}, "on_each_pair's_order": {"agree": 1, "disagree": 0}, "mean_difference": 0.045, "mean_absolute_difference_as_percent_of_the_mean_size": 2.1, "mean_absolute_difference_in_changes_between_members_as_percent_of_their_mean_size": 31.4}}}, {"quantity": "a typical energy of reaction, in eV", "methods_and_checks": ["Plane-wave PAW DFT in VASP 6.6.1, at Γ, in periodic amorphous cells with no surface, which a learned potential quenched or annealed and DFT relaxed. The learned potential PET-MAD searched the bonds, and r²SCAN+rVV10 repeated a few. The other methods are single points at its structures. A molecule H–Y splits across a bond M–X, to give M–Y and X–H. It reacts, with no second one to help it, and energies have no zero-point term. A top is a path's highest saddle, and its barrier counts from the lowest minimum found before it, inside the film. A lowest value is among the few bonds that DFT repeated, and a typical one is a mean over about three near the potential's median. Energies over the free gas include the strain of making room in a cell of fixed volume, which a surface would spare, and which can outweigh the bonds' own energies in a dense film or for a large molecule. At a metal, Y usually ends among several cations, of which M is only one and needn't be the nearest, so a film's different bonds can give much the same products. In a silicate X may have no second Si, so that the reaction there cuts no bridge between two Si. These reactions missed our thin check against measurements: the lowest energies of reaction were about 1.1 eV (530%) too low, the measured ones lay between our lowest and typical ones, and one of three orders was wrong. In small molecules all four functionals put such tops about 0.2 eV (15%) under CCSD(T)'s, so their agreement doesn't bound the error. A typical value is also unsure by about 0.2 eV (11 to 27%), from the choice of bonds. In films with a metal, a harder search moved values by up to 0.4 eV (about half their size), and a large molecule's typical ones by far more."], "members": [{"member": "Si–H", "note": "It's over 3 bonds.", "r²SCAN+rVV10": -0.02, "r²SCAN": 0.27, "rev-vdW-DF2": -0.02, "PBE0-D3(BJ)": 0.01}, {"member": "Si–Si", "note": "It's over 3 bonds. The potential found a path of this reaction's own at only 10 of 24 random bonds. M and X stay bonded at 1 of them. ", "r²SCAN+rVV10": 1.59, "r²SCAN": 1.98, "rev-vdW-DF2": 1.54, "PBE0-D3(BJ)": 1.43}], "agreement": {"margin": 0.1, "all methods": {"on_each_member's_sign": {"agree": 1, "disagree": 0, "too_close_to_tell": 1}, "on_each_pair's_order": {"agree": 1, "disagree": 0}}, "r²SCAN against r²SCAN+rVV10": {"on_each_member's_sign": {"agree": 1, "disagree": 0, "too_close_to_tell": 1}, "on_each_pair's_order": {"agree": 1, "disagree": 0}, "mean_difference": 0.34, "mean_absolute_difference_as_percent_of_the_mean_size": 42.2, "mean_absolute_difference_in_changes_between_members_as_percent_of_their_mean_size": 6.2}, "rev-vdW-DF2 against r²SCAN+rVV10": {"on_each_member's_sign": {"agree": 1, "disagree": 0, "too_close_to_tell": 1}, "on_each_pair's_order": {"agree": 1, "disagree": 0}, "mean_difference": -0.025, "mean_absolute_difference_as_percent_of_the_mean_size": 3.1, "mean_absolute_difference_in_changes_between_members_as_percent_of_their_mean_size": 3.1}, "PBE0-D3(BJ) against r²SCAN+rVV10": {"on_each_member's_sign": {"agree": 1, "disagree": 0, "too_close_to_tell": 1}, "on_each_pair's_order": {"agree": 1, "disagree": 0}, "mean_difference": -0.065, "mean_absolute_difference_as_percent_of_the_mean_size": 11.8, "mean_absolute_difference_in_changes_between_members_as_percent_of_their_mean_size": 11.8}}}]}